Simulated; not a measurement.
{"formula": "MnPt7Sb2", "space_group": "I4/mmm", "property": "Mössbauer parameters", "of": {"nucleus": "121Sb"}, "method": {"name": "r²SCAN", "program": "dft", "known_error": "In our tests its isomer shifts missed 16 measured ones by 0.5 mm/s on average, and its quadrupole couplings missed 83 measured ones of various elements, three of them Sb's, by 10% in the median."}, "notes": ["The parameters are for atoms at rest. Velocities are for the γ ray of 37.13 keV. The coupling is eQVzz, for the ground level's tabulated quadrupole moment Q of −543 mb (Stone, IAEA, INDC(NDS)-0833, 2021).", "The hyperfine field rests on the calculated magnetic order, leaves out its orbital and dipolar parts, and isn't given as a value. At Sb in Pd₂MnSb it was 15% too large (Phys. Rev. C 13, OSTI 7362589).", "The isomer shift is against InSb, from the density at the nucleus by a straight line that is fitted to the measured shifts of 16 sites. In our tests that line put InSb itself at +0.47 mm/s, and not at zero. How well it ranks similar crystals hasn't been tested.", "Spin–orbit coupling is left out, which can move the gradients at and beside Pt and Sb. In our tests it moved some heavy elements' by next to nothing, and Bi's in Bi₂Se₃ by over half.", "The gradients are those of the magnetic state, whose order, uneven filling of the orbitals or slight distortion can give a site a gradient or an asymmetry that the structure's symmetry forbids.", "The remaining notes are on the crystal's structure and ground state.", "r²SCAN can give a metal moments that are too large, or that the real one lacks, and can choose the wrong order."], "caution": "The crystal's structure or ground state is in some doubt; see the notes after the results.", "structure": {"cell": {"a": 3.94, "c": 22.672}, "sites": [["Mn", "2a", 0, 0, 0], ["Pt", "2b", 0, 0, 0.5], ["Pt", "4d", 0, 0.5, 0.25], ["Pt", "8g", 0, 0.5, 0.0867], ["Sb", "4e", 0, 0, 0.3328]], "relaxed_in": "r²SCAN", "starting_structure": "a calculated one from the Alexandria database"}, "values": {"sites": {"Sb": {"isomer_shift_mm_per_s": 2.17, "quadrupole_coupling_mm_per_s": 1.58, "Vzz_1e21_V_per_m2": -3.6, "asymmetry": 0, "Vzz_axis": "along c", "contact_hyperfine_field_T": null}}}, "ground_state": {"method": "r²SCAN", "program": "dft", "energy_above_hull_meV_per_atom": 12, "magnetic_order": "antiferromagnetic", "kind_of_order_is_decided_in_this_method": false}, "notes_on_the_results": {"notes": ["At Sb the calculation gives a contact hyperfine field of size 0.3 T.", "By Löwdin's projections, Sb's valence shell holds 1.60 s and 3.30 p electrons, of which the p orbital along the axis of Vzz holds 1.13 electrons, and the two across it 1.08 each on average. These counts move charge from anions to cations, so they compare only between sites with like neighbours, and to about 0.03 electron. In our tests an imbalance of under 0.2 electron followed the gradient poorly. In a few test crystals an s electron was worth about −19 mm/s of shift, and a p electron +1.", "The remaining notes are on the crystal's structure and ground state.", "The magnetic order is undecided, since the lowest states are too close to rank with confidence."]}, "run_times": {"this_property": ["r²SCAN single point with electric field gradients, 2 runs (20 atoms, spin-polarised): 45 s (324 k-points) and 72 s (512 k-points) on 16 vCPUs (AMD EPYC).", "r²SCAN single point (20 atoms, 392 k-points, spin-polarised): 94 s on 16 vCPUs (AMD EPYC).", "Together these used 56 vCPU-minutes."]}}